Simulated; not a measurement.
{"material": "Cu(001) on VB(101) (CrB structure)", "family": "metal films on borides", "design": {"metal": "Cu(001)", "substrate": "VB(101)"}, "interface": "Cu(001) on VB(101) (CrB structure)", "metal_structure": "fcc", "model": "A clean film on a clean face, at 0 K. It is strained to a common cell with at least six of its atoms to a layer, and never to a smaller one or a multiple of that, even where the two lattices match, so it usually meets the face at many different sites. The work of adhesion is the work to part them, or twice the metal's surface energy if that is less. The contact angle follows from it by the Young–Dupré equation.", "method": "r²SCAN+rVV10 with PAW at 450 eV, in the DFT code. The learned potential PET-MAD searched for the face's reconstruction and the film's placing, and DFT relaxed the lowest that it found, with the ceramic's lower half held and the film's outer layers rigid. There is no dipole correction. Each material's crystal and surface energy, and an insulator's band edges, were calculated once beforehand, and aren't among this design's timed runs.", "check_against_measurements": {"summary": "The work of adhesion was compared with published wetting, mostly read at second hand (Samsonov 1973, Passerone 2006 and 2007, and others). Nearly all is of liquid drops, whose works were divided by 0.78, the median ratio of the liquids' measured tensions to the calculated surface energies. On 18 pairs, changes were 1.21 J/m² off, against 1.36 for predicting none. All 18 were calculated to wet fully, though 13 were measured at over 90°, perhaps on oxidised faces. Each value is then twice the metal's surface energy, whatever the substrate. With one disputed pair, Cu on TiB₂, the method is no better than predicting no change. The height is unchecked. Those pairs are all on TiB₂, ZrB₂ and HfB₂, so the other borides are unchecked, as are films of Sb, Bi and compounds.", "properties": {"work of adhesion": {"bar": "missed, with an error in a change of 1.21 J/m² where at most 0.45 was allowed, and 55% of signs right where 80% were needed", "least_change_taken_as_resolved": "1.3 J/m²"}}}, "known_limit": "The work to part is the strained film's, while the metal's surface energy is the unstrained one. The contact angle, the cap on the work of adhesion and any interface energy therefore mix the two, and may be biased where the strain changes the film's area by over 5%, as it does in this cell. The size of that bias wasn't calculated.", "caution": "Some of these results are doubtful; see the notes after them.", "work_of_adhesion_J_per_m2": 3.43, "work_to_part_J_per_m2": 3.43, "work_to_part_before_sides_relax_J_per_m2": 4.33, "work_to_part_by_PET_MAD_J_per_m2": 3.01, "given_back_as_sides_relax_J_per_m2": {"film": 0.79, "ceramic": 0.11}, "contact_angle_degrees": 46, "metal_surface_energy_J_per_m2": 2.02, "ceramic_surface_energy_mean_of_both_faces_J_per_m2": 3.91, "first_layer_above_highest_ceramic_atom_angstrom": 1.41, "first_layer_to_nearest_ceramic_atom": {"Cu–V": {"least_angstrom": 2.33, "mean_angstrom": 2.57, "film_atoms": 10, "film_atoms_near_the_least": 8, "near_means_within_angstrom": 0.35}, "Cu–B": {"least_angstrom": 1.96, "mean_angstrom": 2.13, "film_atoms": 10, "film_atoms_near_the_least": 10, "near_means_within_angstrom": 0.35}}, "in_the_top_angstrom_of_a_cell_of_the_bare_face": "4 B and 2 V", "area_angstrom2": 67.6, "film_principal_strains": [0.0621, 0.0039], "angle_as_laid_between_film_shortest_in_plane_bond_and_face_shortest_repeat_degrees": 17.5, "k_mesh": [3, 3, 1], "crystals": ["VB is indexed in Cmcm, with a = 3.025 Å, b = 7.993 Å, c = 2.954 Å, as DFT relaxed it. It started from the Crystallography Open Database's entry 2107291, which PET-MAD relaxed first."], "structure_relaxed_by_PET_MAD": {"cell_angstrom": [[0.0, 7.993, 0.0], [-8.457, 0.0, 0.0], [0.0, 0.0, 25.345]], "elements": ["V", "V", "V", "V", "B", "B", "B", "B", "V", "V", "V", "V", "B", "B", "B", "B", "V", "V", "V", "V", "B", "B", "B", "B", "V", "V", "V", "V", "B", "B", "B", "B", "V", "V", "B", "B", "V", "V", "B", "B", "V", "V", "V", "V", "B", "B", "B", "B", "V", "V", "V", "V", "B", "B", "B", "B", "V", "V", "V", "V", "B", "B", "B", "B", "Cu", "Cu", "Cu", "Cu", "Cu", "Cu", "Cu", "Cu", "Cu", "Cu", "Cu", "Cu", "Cu", "Cu", "Cu", "Cu", "Cu", "Cu", "Cu", "Cu", "Cu", "Cu", "Cu", "Cu", "Cu", "Cu", "Cu", "Cu", "Cu", "Cu", "Cu", "Cu", "Cu", "Cu", "Cu", "Cu", "Cu", "Cu", "Cu", "Cu"], "positions_angstrom": [[-3.676, 5.207, 5.536], [-7.904, 5.207, 5.536], [-1.561, 6.782, 5.536], [-5.79, 6.782, 5.536], [-3.634, 7.44, 5.5], [-7.862, 7.44, 5.5], [-1.52, 4.549, 5.5], [-5.748, 4.549, 5.5], [-2.591, 1.156, 6.544], [-6.819, 1.156, 6.544], [-0.477, 2.84, 6.545], [-4.705, 2.84, 6.545], [-2.584, 3.463, 6.384], [-6.813, 3.463, 6.384], [-0.47, 0.533, 6.384], [-4.698, 0.533, 6.384], [-1.497, 5.187, 7.592], [-5.725, 5.187, 7.592], [-3.611, 6.803, 7.592], [-7.839, 6.803, 7.592], [-1.49, 7.508, 7.57], [-5.718, 7.508, 7.57], [-3.604, 4.482, 7.57], [-7.833, 4.482, 7.57], [-0.416, 1.181, 8.627], [-4.645, 1.181, 8.627], [-2.53, 2.816, 8.627], [-6.759, 2.816, 8.627], [-0.416, 3.495, 8.627], [-4.645, 3.495, 8.627], [-2.53, 0.502, 8.627], [-6.759, 0.502, 8.627], [-3.559, 5.172, 9.733], [-7.786, 5.184, 9.702], [-3.555, 7.48, 9.711], [-7.788, 7.486, 9.692], [-1.45, 6.805, 9.712], [-5.673, 6.805, 9.708], [-1.451, 4.498, 9.711], [-5.665, 4.506, 9.715], [-2.478, 1.174, 10.774], [-6.707, 1.184, 10.725], [-0.362, 2.813, 10.728], [-4.584, 2.825, 10.783], [-2.482, 3.491, 10.792], [-6.696, 3.502, 10.752], [-0.373, 0.495, 10.728], [-4.594, 0.488, 10.738], [-1.403, 5.158, 11.807], [-5.629, 5.165, 11.856], [-3.522, 6.831, 11.853], [-7.753, 6.846, 11.782], [-1.398, 7.497, 11.853], [-5.646, 7.478, 11.844], [-3.503, 4.502, 11.935], [-7.742, 4.509, 11.803], [-0.299, 1.224, 12.751], [-4.578, 1.178, 12.748], [-2.414, 2.792, 12.921], [-6.663, 2.814, 12.822], [-0.335, 3.486, 12.754], [-4.541, 3.448, 12.953], [-2.428, 0.536, 12.91], [-6.689, 0.554, 12.783], [-5.628, 12.466, 14.576], [-4.658, 10.242, 14.84], [-3.629, 7.734, 14.566], [-3.338, 13.172, 14.01], [-8.482, 11.134, 14.681], [-7.104, 9.069, 14.722], [-5.863, 6.911, 13.943], [-1.472, 8.946, 14.829], [-9.77, 6.752, 13.846], [-7.808, 13.239, 13.768], [-4.711, 14.087, 16.213], [-3.752, 11.82, 16.314], [-3.095, 9.316, 16.459], [-2.186, 6.829, 16.287], [-7.284, 13.267, 16.227], [-6.477, 10.886, 16.338], [-5.5, 8.402, 16.326], [-9.789, 12.53, 16.195], [-8.933, 10.034, 16.595], [-8.211, 7.547, 16.221], [-5.57, 12.469, 18.064], [-4.724, 10.071, 18.064], [-3.878, 7.673, 18.064], [-3.033, 13.269, 18.064], [-8.107, 11.67, 18.064], [-7.261, 9.272, 18.064], [-6.415, 6.874, 18.064], [-2.187, 10.871, 18.064], [-9.798, 8.473, 18.064], [-8.952, 14.068, 18.064], [-4.724, 14.068, 19.845], [-3.878, 11.67, 19.845], [-3.033, 9.272, 19.845], [-2.187, 6.874, 19.845], [-7.261, 13.269, 19.845], [-6.415, 10.871, 19.845], [-5.57, 8.473, 19.845], [-9.798, 12.469, 19.845], [-8.952, 10.071, 19.845], [-8.107, 7.673, 19.845]]}, "structure_relaxed_by_DFT": {"cell_angstrom": [[0.0, 7.993, 0.0], [-8.457, 0.0, 0.0], [0.0, 0.0, 25.345]], "elements": ["V", "V", "V", "V", "B", "B", "B", "B", "V", "V", "V", "V", "B", "B", "B", "B", "V", "V", "V", "V", "B", "B", "B", "B", "V", "V", "V", "V", "B", "B", "B", "B", "V", "V", "B", "B", "V", "V", "B", "B", "V", "V", "V", "V", "B", "B", "B", "B", "V", "V", "V", "V", "B", "B", "B", "B", "V", "V", "V", "V", "B", "B", "B", "B", "Cu", "Cu", "Cu", "Cu", "Cu", "Cu", "Cu", "Cu", "Cu", "Cu", "Cu", "Cu", "Cu", "Cu", "Cu", "Cu", "Cu", "Cu", "Cu", "Cu", "Cu", "Cu", "Cu", "Cu", "Cu", "Cu", "Cu", "Cu", "Cu", "Cu", "Cu", "Cu", "Cu", "Cu", "Cu", "Cu", "Cu", "Cu", "Cu", "Cu"], "positions_angstrom": [[-3.676, 5.207, 5.536], [-7.904, 5.207, 5.536], [-1.561, 6.782, 5.536], [-5.79, 6.782, 5.536], [-3.634, 7.44, 5.5], [-7.862, 7.44, 5.5], [-1.52, 4.549, 5.5], [-5.748, 4.549, 5.5], [-2.591, 1.156, 6.544], [-6.819, 1.156, 6.544], [-0.477, 2.84, 6.545], [-4.705, 2.84, 6.545], [-2.584, 3.463, 6.384], [-6.813, 3.463, 6.384], [-0.47, 0.533, 6.384], [-4.698, 0.533, 6.384], [-1.497, 5.187, 7.592], [-5.725, 5.187, 7.592], [-3.611, 6.803, 7.592], [-7.839, 6.803, 7.592], [-1.49, 7.508, 7.57], [-5.718, 7.508, 7.57], [-3.604, 4.482, 7.57], [-7.833, 4.482, 7.57], [-0.416, 1.181, 8.627], [-4.645, 1.181, 8.627], [-2.53, 2.816, 8.627], [-6.759, 2.816, 8.627], [-0.416, 3.495, 8.627], [-4.645, 3.495, 8.627], [-2.53, 0.502, 8.627], [-6.759, 0.502, 8.627], [-3.561, 5.168, 9.722], [-7.791, 5.181, 9.692], [-3.558, 7.486, 9.704], [-7.791, 7.494, 9.686], [-1.454, 6.808, 9.706], [-5.678, 6.808, 9.696], [-1.453, 4.49, 9.706], [-5.668, 4.499, 9.706], [-2.481, 1.178, 10.757], [-6.706, 1.189, 10.705], [-0.365, 2.806, 10.71], [-4.586, 2.82, 10.764], [-2.486, 3.492, 10.781], [-6.702, 3.501, 10.732], [-0.376, 0.492, 10.714], [-4.6, 0.486, 10.716], [-1.401, 5.158, 11.792], [-5.633, 5.161, 11.82], [-3.525, 6.832, 11.824], [-7.753, 6.846, 11.764], [-1.398, 7.495, 11.85], [-5.644, 7.471, 11.842], [-3.504, 4.509, 11.931], [-7.741, 4.503, 11.795], [-0.292, 1.218, 12.739], [-4.571, 1.18, 12.724], [-2.409, 2.798, 12.9], [-6.653, 2.807, 12.793], [-0.334, 3.481, 12.74], [-4.542, 3.459, 12.937], [-2.431, 0.54, 12.899], [-6.69, 0.555, 12.766], [-5.616, 12.474, 14.522], [-4.64, 10.245, 14.789], [-3.636, 7.712, 14.517], [-3.295, 13.174, 14.011], [-8.458, 11.142, 14.646], [-7.081, 9.086, 14.689], [-5.896, 6.916, 13.95], [-1.51, 8.966, 14.784], [-9.751, 6.752, 13.846], [-7.81, 13.246, 13.751], [-4.701, 14.087, 16.138], [-3.732, 11.82, 16.237], [-3.101, 9.33, 16.394], [-2.193, 6.836, 16.233], [-7.267, 13.275, 16.164], [-6.471, 10.893, 16.262], [-5.481, 8.408, 16.253], [-9.8, 12.547, 16.093], [-8.931, 10.032, 16.517], [-8.239, 7.543, 16.108], [-5.567, 12.473, 17.967], [-4.721, 10.075, 17.967], [-3.876, 7.677, 17.967], [-3.03, 13.272, 17.967], [-8.104, 11.674, 17.967], [-7.258, 9.276, 17.967], [-6.412, 6.878, 17.967], [-2.184, 10.874, 17.967], [-9.795, 8.476, 17.967], [-8.949, 14.072, 17.967], [-4.721, 14.072, 19.747], [-3.875, 11.674, 19.747], [-3.03, 9.276, 19.747], [-2.184, 6.878, 19.747], [-7.258, 13.272, 19.747], [-6.412, 10.874, 19.747], [-5.567, 8.476, 19.747], [-9.795, 12.473, 19.747], [-8.949, 10.075, 19.747], [-8.104, 7.677, 19.747]]}, "notes_on_the_results": {"warnings": ["The first layer's atoms have moved sideways against one another by 0.8 Å in rms, so that layer has turned or rearranged under the rest of the film, and the results are for that structure. In PET-MAD this placing takes 3.01 J/m² to part, against a median of 2.98 for all 16.", "Relaxed from where they part, the two sides would give 3.82 J/m². The work to part is less, since a side lies lower when it's relaxed as it was first made."]}, "run_times": ["search of a film's placings with PET-MAD (104 atoms): 117 s on 16 vCPUs (AMD EPYC).", "r²SCAN+rVV10 relaxation of a slab, 5 runs (40 to 104 atoms): 82 to 581 s each on 16 vCPUs (Intel Xeon)."]}